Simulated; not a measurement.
{"formula": "PbS", "space_group": "Fm-3m", "property": "the optical frequencies, with the atoms that move in each", "method": {"name": "lattice dynamics at Γ, starting from the crystal as relaxed in PBE0", "program": "our DFT code", "run_in": "PBE0", "as_run": ["Our DFT code calculated the vibrations at Γ by perturbation theory in PBE0, for the relaxed crystal."], "in_general": "The harmonic frequencies at the zone centre of the primitive cell are calculated in the ground state's own method and magnetic order, for a metal or an insulator. They leave out the longitudinal shift, anharmonicity and the rest of the zone, so they can't show that a crystal is stable. Against 15 or more crystals' measurements, r²SCAN's and HSE06's highest frequency was typically 2 or 3% off, more if soft. Our DFT code gives the force constants, or VASP the forces on displaced atoms, from which our own scripts take them. The scripts impose the crystal's symmetry and the acoustic sum rule, and find the modes."}, "notes": ["Our DFT code calculated the vibrations at Γ by perturbation theory in PBE0, for the relaxed crystal."], "values": {"lowest_optical_vibration_at_Γ_in_cm⁻¹": 29, "highest_vibration_at_Γ_without_the_longitudinal_shift_in_cm⁻¹": 29}, "structure": {"cell": {"a": 5.966}, "sites": [["Pb", "4a", 0, 0, 0], ["S", "4b", 0.5, 0.5, 0.5]], "relaxed_in": "PBE0", "starting_structure": "a measured one from the Crystallography Open Database"}, "notes_on_the_results": {"notes": ["Optical vibrations at Γ in cm⁻¹: 29 (×3). Its kinetic energy is 87% S and 13% Pb. In a polar crystal these are the transverse frequencies.", "Each element's frequency in cm⁻¹, if one of its atoms moved in every primitive cell, all in step, with the other atoms held, as a root mean square over sites and directions: Pb 11 and S 27. The root mean square of all the frequencies at Γ, with the three acoustic ones as zero, is 20 cm⁻¹."]}, "run_times": {"this_calculation": ["Our DFT code, PBE0 DFPT Γ-point phonons with their ground state (2 atoms, 9×9×9 k-mesh): 89 s on 32 vCPUs (Intel Xeon)."]}}